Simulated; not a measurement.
{"formula": "Mg2Cd3Se5", "space_group": "I-4m2", "property": "lattice thermal conductivity", "of": {"temperature_K": 300}, "method": {"name": "the phonons' Boltzmann equation with three-phonon, four-phonon and isotope scattering, and wave-like tunnelling between branches, on forces from r²SCAN+rVV10", "program": "The DFT code, phono3py 4.13 and FourPhonon 1.3, with our own scripts for the force constants", "known_error": "In our test of r²SCAN near 300 K on 44 crystals that are bonded in three dimensions, it lay typically 13% above single crystals' measured values and 50% above polycrystals', and one in ten was off by a factor of 2."}, "notes": ["Mg and Cd are ordered here on sites with like surroundings, over which a real sample may mix them at random. The conductivity is the ordered model's. Scattering by disorder is left out, so the disordered alloy's may be several times lower, above all where it mixes unlike masses.", "The conductivity is a mean over directions, for the perfect lattice as it is at 0 K, whether or not that survives to this temperature.", "The force constants were fitted to the forces in 128 randomly displaced supercells, with Born charges found by perturbation theory with r²SCAN.", "The strongest bonds set the cubic forces' share, which says little of a loosely held atom.", "The carriers' medians are weighted by the heat that each mode carries, and that of the free path needn't be the product of the other two. These medians follow whichever modes still carry the heat, so more scattering can raise them.", "Branches are counted from the lowest at each wavevector.", "The phonons' mesh has 1,014 wavevectors, and a listed mode's share of the heat is that of all its equivalent wavevectors together. The modes nearest Γ also stand for the longer waves that the mesh misses, so their shares, and those of the lowest frequencies, depend on the mesh. The four-phonon rates are sampled at random, so the lifetime and share of a mode that is scattered mostly that way can be far off.", "Tunnelling between branches is in the conductivity, and is left out of the shares of the heat and of the medians.", "The grains' walls are taken to scatter every phonon. The values by axis within one grain have the bulk crystal's tunnelling.", "An element's sites are numbered in the order in which the structure lists them.", "Wavevectors q are in the reciprocal axes of the conventional cell.", "The remaining notes are on the crystal's structure and ground state.", "The gap in r²SCAN+rVV10 is typically 20 to 30% too narrow, by our tests."], "values": {"conductivity_W_per_m_K": 4.7, "conductivity_by_axis_W_per_m_K": {"a": 5.2, "b": 5.2, "c": 3.8}, "isotopically_pure_conductivity_W_per_m_K": 4.8, "conductivity_in_100_nm_grains_W_per_m_K": 2.6, "conductivity_by_axis_within_one_100_nm_grain_W_per_m_K": {"a": 3.1, "b": 3.1, "c": 1.5}, "frequency_below_which_heat_is_carried_in_100_nm_grains_cm-1": {"50%": 43, "90%": 105}, "percent_of_heat_by_the_lowest_three_branches_in_100_nm_grains": 40, "lattice_thermal_diffusivity_mm2_per_s": 3.3, "isochoric_heat_capacity_MJ_per_m3_K": 1.43, "heat_carriers": {"median_free_path_nm": 74, "median_speed_km_per_s": 1.8, "median_lifetime_ps": 47, "percent_of_heat_capacity_that_carries_half_the_heat": 0.99}, "frequency_below_which_heat_is_carried_cm-1": {"50%": 30, "90%": 80}, "percent_of_heat_by_frequency_cm-1": {"0 to 20": 26, "20 to 40": 40, "40 to 60": 14, "60 to 80": 9, "80 to 100": 4, "100 to 120": 3, "over 120": 4}, "percent_of_heat_by_branch": {"1": 20, "2": 22, "3": 18, "4": 7, "5": 5, "6": 4, "7 to 30": 24}, "modes_that_carry_the_most_heat": [{"branch": 3, "at": "q = (1/13, 0, 1/3)", "equivalent_wavevectors": 8, "frequency_cm-1": 30, "speed_km_per_s": 3.8, "lifetime_ps": 58, "percent_of_heat": 3.7}, {"branch": 3, "at": "q = (1/13, 0, 0)", "equivalent_wavevectors": 4, "frequency_cm-1": 24, "speed_km_per_s": 3.8, "lifetime_ps": 86, "percent_of_heat": 3.5}, {"branch": 2, "at": "q = (1/13, 0, 1/3)", "equivalent_wavevectors": 8, "frequency_cm-1": 11, "speed_km_per_s": 1.8, "lifetime_ps": 220, "percent_of_heat": 3.2}, {"branch": 2, "at": "q = (1/13, 0, 0)", "equivalent_wavevectors": 4, "frequency_cm-1": 14, "speed_km_per_s": 2.3, "lifetime_ps": 210, "percent_of_heat": 3.1}, {"branch": 2, "at": "q = (0, 0, 1/3)", "equivalent_wavevectors": 2, "frequency_cm-1": 8, "speed_km_per_s": 2.1, "lifetime_ps": 930, "percent_of_heat": 2.9}, {"branch": 1, "at": "q = (0, 0, 1/3)", "equivalent_wavevectors": 2, "frequency_cm-1": 8, "speed_km_per_s": 2.1, "lifetime_ps": 930, "percent_of_heat": 2.9}, {"branch": 1, "at": "q = (1/13, 0, 1/3)", "equivalent_wavevectors": 8, "frequency_cm-1": 11, "speed_km_per_s": 1.7, "lifetime_ps": 220, "percent_of_heat": 2.6}, {"branch": 3, "at": "q = (0, 0, 1/3)", "equivalent_wavevectors": 2, "frequency_cm-1": 13, "speed_km_per_s": 3.6, "lifetime_ps": 270, "percent_of_heat": 2.5}], "heat_capacity_weighted_anharmonic_linewidth_percent_of_frequency": 1.5, "cubic_forces_at_classical_thermal_displacements_percent_of_harmonic": 23, "four_phonon_percent_of_heat_carrying_phonons_scattering": 25, "tunnelling_percent_of_conductivity": 2}, "structure": {"cell": {"a": 4.272, "c": 30.034}, "sites": [["Mg", "4e", 0, 0, 0.4008], ["Cd", "2a", 0, 0, 0], ["Cd", "4e", 0, 0, 0.1984], ["Se", "2c", 0, 0.5, 0.25], ["Se", "4f", 0, 0.5, 0.0518], ["Se", "4f", 0, 0.5, 0.6466]], "relaxed_in": "r²SCAN+rVV10", "starting_structure": "a calculated one, made by putting other elements into a structure from the Materials Project or the Crystallography Open Database and relaxing it with the learned potential PET-OMat"}, "ground_state": {"method": "r²SCAN+rVV10", "program": "dft", "energy_above_hull_meV_per_atom": 12, "magnetic_order": "none"}, "notes_on_the_results": {"notes": ["The conductivity would be 39% higher without four-phonon scattering, and 2% lower in the relaxation-time approximation.", "Our own correction for the longest sound waves, which phono3py's mesh samples poorly, gives 10% of the conductivity.", "Tunnelling isn't calculated again for the mean values without four-phonon scattering, with one isotope of each element and in grains, but is held at 0.11 W/(m K).", "By the fitted force constants, the lowest optical mode at Γ is 36 cm⁻¹, moving the atoms mostly perpendicular to c, with 64% of its kinetic energy on Cd (35% on Cd1 and 29% on Cd2) and 35% on Se (19% on Se2 and 12% on Se1); and the lowest mode of the waves that double the cell, at the zone-boundary point q = (0, 0, 1), is 22 cm⁻¹, moving the atoms mostly perpendicular to c, with 54% of its kinetic energy on Cd (54% on Cd2) and 43% on Se (21% on Se3 and 17% on Se1). Under 40 cm⁻¹ the fit can be off by tens of cm⁻¹, and can hide a weak instability.", "A separate calculation of its harmonic spectrum, by frozen waves, found no imaginary mode at its own wavevectors."]}, "run_times": {"this_property": ["Drawing of randomly displaced supercells: 2 s on 4 vCPUs (AMD EPYC).", "r²SCAN+rVV10 single point, 132 runs: from 10 s (40 atoms, 4 k-points) to 50 s (50 atoms, 2×2×2 k-mesh) on 16 vCPUs, summing to 41 min.", "r²SCAN DFPT permittivity and Born charges with their ground state (10 atoms, 81 k-points, further k-points of its own for the field's response): 44 s on 16 vCPUs (AMD EPYC).", "phono3py and FourPhonon, phonon Boltzmann transport with three-phonon scattering and randomly sampled four-phonon processes, after a fit of force constants to given forces (10 atoms, 1,014 three-phonon q-points): 5.8 min on 16 vCPUs (AMD EPYC).", "Together these used 13 vCPU-hours."]}}